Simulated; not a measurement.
{"formula": "VCrRh6", "space_group": "P4/mmm", "property": "relaxed structure and formation energy", "method": {"name": "r²SCAN", "program": "dft", "known_error": "On magnetic metals in our tests, it missed measured formation enthalpies by 0.08 eV per atom and volumes by 2% on average. Its competing phases and elements may have used any of our builds. Put on one zero, their energies agreed within 0.13 meV per atom in nine of ten, but about one magnetic run in fifty ended in another state."}, "notes": ["A learned potential took the relaxation's first steps, and DFT finished it. No distortion of lower symmetry was looked for, except any that an order of spins or orbitals brings, so the crystal may be unstable against one.", "The hull is built from a list of measured and predicted phases of these elements, in the same method. Most of those were relaxed by a learned potential and then loosely by DFT, which in a few left the potential's cell as it was.", "In our tests the cohesive energies of 22 transition metals missed by 0.4 eV per atom on average, and a compound carries its elements' errors in proportion.", "The states at the Fermi level are averaged over about 0.1 eV.", "A label such as Rh1 counts that element's sites, in the structure's order.", "The formation energy is relative to bcc V, antiferromagnetic bcc Cr and fcc Rh.", "Our list of phases has no other structure of this formula, so none was compared.", "r²SCAN puts the magnetic metals Cr, Fe and Co too low in energy beside many of their compounds, so one that has been made can seem unstable, most of all where that element is among its competing phases. In our tests, the formation energies of CoSb, Co₂P, Zr₂Co, HfCo₂, FeGe, FeSi and Cr₃Si lay about 0.1 to 0.2 eV per atom above measured ones, but those of Pt's alloys with Cr or Fe (CrPt₃, FePt, FePt₃ and Fe₃Pt) lay about as far below.", "A non-collinear magnetic order, of which none was calculated, may be lower.", "r²SCAN can give a metal moments that are too large, or that the real one lacks, and can choose the wrong order."], "caution": "Some of these results are doubtful; see the notes after them.", "values": {"formation_energy_eV_per_atom": -0.27, "energy_above_hull_meV_per_atom": 20, "cohesive_energy_eV_per_atom": 5.37, "band_gap_eV": 0.0, "states_at_fermi_level_per_eV_per_atom": 0.99, "unenhanced_sommerfeld_coefficient_mJ_per_K2_per_mol_of_atoms": 2.34, "density_g_per_cm3": 11.05, "volume_Å3_per_atom": 13.53, "magnetic_order": "antiferromagnetic", "kind_of_order_is_decided_in_this_method": false, "net_moment_μB_per_formula_unit": 0.0, "dimensions_of_bonding": 3, "is_polar": false, "nearest_neighbours_Å": {"Rh–Rh": 2.66, "V–Rh": 2.67, "Cr–Rh": 2.68}, "neighbours": {"V": "12 Rh (8 at 2.67 and 4 at 2.68 Å) [cuboctahedron]", "Cr": "12 Rh at 2.68 Å [cuboctahedron]", "Rh1": "8 Rh at 2.67 Å, 2 V at 2.68 Å and 2 Cr at 2.68 Å [cuboctahedron]", "Rh2": "8 Rh (2 at 2.66, 4 at 2.67 and 2 at 2.69 Å), 2 V at 2.67 Å and 2 Cr at 2.68 Å [cuboctahedron]"}, "shortest_distances_of_other_pairs_Å": {"V–V": 3.78, "Cr–Cr": 3.78, "V–Cr": 3.78}, "lowest_mixture_of_other_formulas": [{"formula": "CrRh3", "space_group": "Pm-3m", "share_of_atoms": 0.5, "formation_energy_eV_per_atom": -0.155, "structure_is_from": "the Materials Project"}, {"formula": "VRh3", "space_group": "P6_3/mmc", "share_of_atoms": 0.5, "formation_energy_eV_per_atom": -0.424, "structure_is_from": "the Materials Project"}], "energy_above_that_mixture_meV_per_atom": 20}, "structure": {"cell": {"a": 5.352, "c": 3.777}, "sites": [["V", "1a", 0, 0, 0], ["Cr", "1c", 0.5, 0.5, 0], ["Rh", "2f", 0, 0.5, 0], ["Rh", "4k", 0.2486, 0.2486, 0.5]], "relaxed_in": "r²SCAN", "before_relaxation": {"source": "a calculated one from the Alexandria database", "space_group": "P4/mmm", "cell": {"a": 5.38, "c": 3.811}, "sites": [["V", "1a", 0, 0, 0], ["Cr", "1c", 0.5, 0.5, 0], ["Rh", "2f", 0, 0.5, 0], ["Rh", "4k", 0.2498, 0.2498, 0.5]]}}, "notes_on_the_results": {"notes": ["The VRh₃ in the mixture lies 9 meV per atom below a measured form, which is in space group Pm-3m (COD 1523066).", "The magnetic order is undecided, since the lowest states are too close to rank with confidence."]}, "run_times": {"relaxation_and_ground_state": ["The learned potential PET-OMat, first guess at the structure, which DFT may not use (8 atoms): 9 s on 4 vCPUs (AMD EPYC).", "r²SCAN single point, 8 runs: from 9 s (8 atoms, 72 k-points, spin-polarised) to 27 s (8 atoms, 784 k-points, spin-polarised) on 4 vCPUs (Intel Xeon), summing to 2.4 min.", "r²SCAN single point, 4 runs (spin-polarised): from 14 s (16 atoms, 216 k-points, light settings) to 46 s (32 atoms, 112 k-points, light settings) on 16 vCPUs, summing to 97 s.", "r²SCAN relaxation, 3 runs (spin-polarised): from 10 s (8 atoms, 350 k-points, 5 steps) to 24 s (16 atoms, 392 k-points, 4 steps) on 16 vCPUs (AMD EPYC), summing to 52 s.", "r²SCAN single point with band energies (16 atoms, 392 k-points, bands at 100 k-points, spin-polarised): 34 s on 16 vCPUs (AMD EPYC).", "Together these used 59 vCPU-minutes."]}}